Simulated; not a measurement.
{"formula": "Y2Ru2O7", "space_group": "Fd-3m", "property": "pair of antisites", "of": {"defect": "Ru and Y on each other's sites", "charge": 0}, "method": {"name": "r²SCAN supercell, relaxed in a fixed cell", "program": "dft", "known_error": "It wasn't checked against measurement; in seven tests a larger cell changed it by up to 0.34 eV, and may change it by more where the two atoms aren't neighbours or leave their sites."}, "notes": ["Two nearby atoms of unlike elements, from among Ru and Y, were exchanged in an antiferromagnetic supercell of 88 atoms that repeats every 10.2 Å, and all atoms were relaxed in the fixed cell.", "Only the neutral defect was calculated, though in a crystal with a gap a charged one may cost less.", "The remaining notes are on the crystal's structure and ground state.", "r²SCAN can choose the wrong magnetic order, or give one to a crystal that really has none."], "caution": "The crystal's structure or ground state is in some doubt; see the notes after the results.", "structure": {"origin_choice": 2, "cell": {"a": 10.149}, "sites": [["Y", "16c", 0, 0, 0], ["Ru", "16d", 0.5, 0.5, 0.5], ["O", "8a", 0.125, 0.125, 0.125], ["O", "48f", 0.4138, 0.125, 0.125]], "relaxed_in": "r²SCAN", "starting_structure": "a calculated one from the Materials Project"}, "values": {"energy_to_exchange_two_nearby_atoms_eV": 3.3}, "ground_state": {"method": "r²SCAN", "program": "dft", "energy_above_hull_meV_per_atom": 0, "magnetic_order": "antiferromagnetic", "kind_of_order_is_decided_in_this_method": false}, "notes_on_the_results": {"notes": ["The cheapest pair is Ru–Y (3.60 Å), whose exchange takes 3.30 eV.", "The mean distance to the atoms that were nearest to each site goes from 2.00 to 2.21 Å with Y on Ru's site (6 O) and from 2.36 to 2.34 Å with Ru on Y's site (6 O, which end at 1.99 to 2.88 Å). The distances that shorten by 0.4 Å or more, to under 3.6 Å, are 4 O–O from 3.61 to 3.12 Å and 2 O–O from 4.14 to 3.42 Å.", "The exchanged atoms' moments: Ru +1.2 μB, against −1.2 on its own site. Each is counted in a sphere whose size follows the atom's shortest bond, so part of a change can come from that. It has a net moment of 3.99 μB. The crystal's gap in r²SCAN is 0.13 eV, and the swap leaves no level deep in it, and no free electrons or holes.", "A learned potential (PET-OMat) gave DFT its first guesses, and found no other low minimum by pushing the atoms around this pair, leaving aside any in which it goes back. Also relaxed: Ru–Y (3.58 Å), 0.07 eV higher.", "The remaining notes are on the crystal's structure and ground state.", "The magnetic order is undecided, since the states that were compared may fill their orbitals differently.", "In its magnetic order, a distortion shifts atoms by up to 0.02 Å, which is averaged out in the structure that is given.", "Without a U, the gap in r²SCAN of a compound with moments on an open d shell can be several times too narrow.", "The ground state leaves out spin–orbit coupling, which is strong on Ru, and can change or remove the moments, and with them the order and any gap."]}, "run_times": {"this_property": ["The learned potential PET-OMat, relaxations of a supercell with an antisite pair (88 atoms, 2 defect positions): 45 s on 16 vCPUs (AMD EPYC).", "r²SCAN relaxation in a fixed cell, with its SCF unconverged (88 atoms, 16 k-points, spin-polarised, 1 step): 26 min on 16 vCPUs (AMD EPYC).", "r²SCAN relaxation in a fixed cell (88 atoms, 16 k-points, spin-polarised, 8 steps): 54 min on 32 vCPUs (AMD EPYC).", "r²SCAN relaxation in a fixed cell, 3 runs (88 atoms, 16 k-points, spin-polarised): from 14 min (6 steps) to 24 min (8 steps) on 16 vCPUs (AMD EPYC), summing to 57 min.", "r²SCAN single point, 7 runs (spin-polarised): from 26 s (44 atoms, 32 k-points) to 13 min (88 atoms, 36 k-points) on 16 vCPUs (AMD EPYC), summing to 36 min.", "Together these used 61 vCPU-hours.", "Its runs, timed or not, include those on the perfect crystal."]}}